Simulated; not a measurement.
{"material": "amorphous SiO₂/largely crystalline HfO₂ with an oxide layer of 75% Mo and 25% P", "family": "dipole layers between amorphous silica and largely crystalline hafnia", "design": {"dopant": "Mo", "codopant": "P", "share": 25}, "added_cations_1e14_per_cm2": {"Mo": 5.44, "P": 1.81}, "method": "Learned potentials made this structure. NEP89 quenched the two films, and PET-MAD relaxed them, and then, with every mass set to 25 u, melted the middle of the stack at 5000 K, held it at 3200 K for 4.5 ps, cooled it to 1400 K in 9 ps and then to 100 K, and relaxed it. r²SCAN at 500 eV (PAW, Γ point, dipole correction) then relaxed it for up to 12 steps, towards 0.12 eV/Å. Atoms tagged 0 stayed where the potentials put them, and those tagged 2 moved as one body. The undoped stacks' and crystalline oxides' values were calculated beforehand in the DFT code, with the same PAW files. A threshold shift is the vacuum step of a blank, which is the same stack with a layer of HfO₂, less this stack's. In trials with P alone, no chain of bonds joined the silica to the hafnia in 3 of 16 cells. The shift of such a cell is that of two separate faces with the oxide between them, and not of a bonded gate stack.", "check_against_measurements": "This method missed its check: for six elements, differences between mean shifts were 0.32 V off, where 0.25 was allowed and predicting no change gives 0.44. That supports a large change's direction, and not its size. The other quantities are unchecked. No measured shift was compared for Mo. No measured shift was compared for P.", "limits": "There is no silicon channel, gate metal or fixed charge, and the layer was put at the interface by hand. The potentials have no explicit long-range electrostatics. PET-MAD's energies favour large dipoles more than r²SCAN's do, so it probably exaggerates differences between layers. The slab's free faces can set its gap. The melt's height is fixed by an assumed volume for each oxide, which the added thickness mostly repeats.", "note": "This is one small glass. Its step scatters from glass to glass by 0.6 to 1.2 V, depending on the layer, so only the mean of many is a prediction. A state's shares are as the DFT code divides it among the atoms, and another division would give other shares.", "zero_of_the_shifts": "The blank only adds HfO₂ to HfO₂, which should shift nothing, yet its vacuum step lies 0.26 ± 0.05 V from that of the stack with no layer, for an unknown cause. So the zero of these shifts is unsure by about that much, and those from the blank were mostly more negative than the measured ones. This layer's mean shift is negative from the blank and positive from the stack with no layer, so the calculation doesn't show which way it moves a threshold.", "r2SCAN": {"vacuum_step_hafnia_less_silica_eV": -1.091, "slab_gap_eV": 1.775, "highest_filled_state_shares": {"O": 0.95, "Si": 0.0, "Hf": 0.05, "P": 0.0, "Mo": 0.0}, "lowest_empty_state_shares": {"O": 0.37, "Si": 0.02, "Hf": 0.0, "P": 0.0, "Mo": 0.6}, "threshold_shift_V": -0.332, "largest_force_left_eV_per_angstrom": 0.164, "dopants": {"Mo": {"effective_coordination_number": 4.27, "oxygen_bond_angstrom": 1.811, "share_of_its_oxygens_on_Si": 0.27, "share_of_its_oxygens_on_Hf": 0.43}, "P": {"effective_coordination_number": 3.93, "oxygen_bond_angstrom": 1.533, "share_of_its_oxygens_on_Si": 0.14, "share_of_its_oxygens_on_Hf": 0.29}}, "Si_O_Si_bridges": 43, "oxygens_on_one_Si": 10, "O_O_bonds": 0}, "structure_from_the_learned_potentials": {"cell_angstrom": [10.5, 10.5, 31.0], "elements": "O O Si O O O O O O Si Si O Si Si Si O O O Si O O O Si O O O Si Si O O Si O O O Si O Si O O Si O O O O O Si O Si O Si Si O O Si Si Si O O O O O Si O O O O Si Si O O O O Hf Hf O Hf O O Hf O Hf O O Hf Hf O Hf O Hf O O O O O O Hf O O O O O Hf O Hf O O Hf Hf O O Hf O O O O O O O O O Hf O O O O Hf O O Hf Hf Hf O O Hf O Hf Hf O O O O O Hf O P O O O O O O O O O O O O Mo O O O O Mo Mo Mo O O P Mo O O O O O Mo", "tags": "1000010001111101010001000001111010010001110111011001110010010001001010101112121211112221212222111111221111212121222121221211221211112222222211221111111111111111111111111111111", "positions_angstrom": [[5.243, 4.338, 10.369], [2.27, 1.735, 8.592], [4.449, 5.534, 6.394], [8.019, 7.15, 5.401], [8.524, 3.012, 6.626], [0.625, 4.567, 10.662], [5.318, 6.712, 5.653], [0.569, 9.319, 8.842], [6.514, 10.289, 7.892], [2.735, 0.711, 9.797], [4.796, 8.262, 14.036], [5.779, 8.724, 9.929], [9.403, 2.278, 12.818], [1.297, 0.326, 12.417], [6.81, 8.898, 8.709], [1.039, 9.222, 12.84], [5.598, 1.404, 6.029], [8.335, 9.03, 9.334], [6.651, 0.181, 6.294], [6.735, 7.722, 7.599], [9.37, 0.597, 8.045], [2.657, 0.912, 13.05], [8.494, 4.187, 7.739], [1.124, 5.967, 8.517], [9.398, 8.479, 7.092], [2.342, 7.92, 7.37], [1.857, 1.486, 7.004], [9.644, 4.032, 10.333], [3.974, 1.12, 10.74], [2.982, 5.551, 10.569], [5.806, 5.402, 13.743], [7.057, 4.287, 8.439], [4.604, 5.373, 12.687], [2.818, 5.676, 6.3], [5.484, 4.293, 8.784], [10.013, 4.998, 15.896], [4.62, 2.615, 6.526], [8.17, 0.663, 5.857], [8.886, 5.684, 7.322], [6.106, 8.624, 11.509], [9.391, 6.682, 12.737], [7.169, 7.385, 11.581], [1.88, 10.378, 6.772], [4.785, 8.243, 12.397], [9.389, 2.788, 11.299], [1.464, 5.816, 10.11], [4.791, 5.529, 7.989], [4.013, 4.599, 11.402], [6.688, 9.991, 12.116], [1.972, 9.331, 8.005], [1.638, 6.504, 7.05], [8.597, 5.248, 10.694], [0.786, 2.914, 15.79], [8.053, 6.113, 11.951], [9.27, 1.555, 6.722], [6.573, 7.714, 5.979], [0.914, 7.145, 10.983], [0.367, 1.914, 6.445], [4.869, 4.063, 5.794], [5.22, 1.571, 13.124], [4.868, 2.918, 8.128], [9.285, 6.987, 6.44], [3.149, 9.836, 8.997], [7.224, 5.192, 12.98], [9.59, 3.572, 8.767], [6.321, 9.27, 5.507], [3.889, 1.71, 12.286], [9.541, 9.507, 8.348], [1.455, 0.468, 10.809], [3.066, 2.214, 6.207], [3.37, 3.245, 11.982], [0.346, 6.641, 6.049], [4.842, 4.217, 21.466], [8.446, 4.157, 21.48], [8.446, 0.204, 19.93], [3.176, 0.627, 24.061], [8.324, 5.399, 19.875], [8.426, 9.719, 23.582], [4.687, 9.56, 21.486], [6.675, 7.314, 25.596], [10.102, 1.554, 20.08], [10.47, 3.164, 21.238], [10.081, 5.675, 21.907], [6.654, 1.591, 20.354], [10.176, 5.874, 24.073], [3.172, 4.5, 25.546], [8.429, 3.21, 25.169], [2.026, 8.184, 17.527], [4.927, 8.462, 25.167], [2.176, 5.725, 16.247], [1.427, 6.991, 23.78], [4.924, 1.745, 23.776], [4.926, 6.993, 23.778], [3.174, 9.751, 25.529], [5.767, 8.03, 20.738], [8.591, 9.496, 21.452], [3.534, 2.877, 15.66], [3.051, 8.5, 21.222], [10.145, 0.374, 21.91], [3.241, 5.539, 22.012], [10.174, 7.313, 25.595], [3.176, 5.874, 24.073], [3.203, 0.512, 21.933], [1.48, 4.627, 21.419], [4.901, 0.28, 19.946], [1.838, 2.642, 18.51], [6.675, 5.877, 24.07], [3.324, 1.676, 19.831], [10.18, 2.06, 25.589], [8.199, 7.689, 20.741], [8.426, 8.464, 25.167], [5.214, 5.5, 19.932], [8.431, 4.469, 23.59], [1.43, 1.744, 23.77], [1.421, 9.716, 23.582], [6.721, 0.128, 21.893], [6.678, 9.756, 25.539], [8.354, 2.682, 20.088], [4.931, 9.717, 23.583], [10.181, 4.503, 25.547], [1.52, 9.664, 21.437], [3.176, 2.057, 25.596], [6.729, 5.583, 21.912], [1.12, 5.691, 19.817], [4.921, 4.467, 23.59], [4.925, 3.21, 25.171], [6.038, 4.246, 17.516], [6.676, 4.503, 25.541], [9.967, 6.704, 19.866], [6.242, 5.951, 16.628], [5.363, 2.705, 16.526], [5.057, 2.798, 19.99], [8.424, 6.993, 23.778], [10.178, 0.625, 24.063], [6.676, 2.063, 25.592], [1.426, 8.46, 25.167], [6.676, 0.628, 24.064], [3.178, 7.311, 25.599], [10.175, 9.754, 25.538], [8.427, 1.744, 23.776], [9.855, 6.783, 17.704], [1.467, 0.562, 19.974], [1.429, 3.209, 25.168], [1.426, 4.465, 23.587], [9.99, 3.559, 15.376], [8.161, 10.024, 14.284], [6.641, 1.408, 15.565], [4.569, 6.961, 17.029], [4.022, 1.762, 17.779], [8.346, 10.077, 16.901], [9.892, 3.545, 13.813], [5.528, 9.607, 14.507], [1.679, 6.366, 13.395], [2.929, 3.197, 21.112], [7.915, 1.85, 13.18], [1.933, 0.534, 16.52], [10.495, 1.1, 12.97], [6.808, 0.412, 13.825], [3.342, 8.103, 14.726], [5.713, 6.91, 14.465], [8.767, 2.801, 15.87], [8.084, 6.501, 15.94], [2.888, 7.256, 16.406], [0.562, 7.431, 12.786], [6.628, 6.606, 20.105], [9.697, 1.624, 18.011], [10.494, 8.502, 20.785], [9.596, 6.568, 16.212], [8.225, 1.235, 17.073], [10.386, 7.394, 15.233], [6.845, 6.924, 18.376], [6.814, 1.648, 18.109], [5.767, 4.487, 15.063], [6.647, 3.033, 21.852], [2.298, 2.142, 16.82]]}, "structure_after_r2SCAN": {"cell_angstrom": [10.5, 10.5, 31.0], "elements": "O O Si O O O O O O Si Si O Si Si Si O O O Si O O O Si O O O Si Si O O Si O O O Si O Si O O Si O O O O O Si O Si O Si Si O O Si Si Si O O O O O Si O O O O Si Si O O O O Hf Hf O Hf O O Hf O Hf O O Hf Hf O Hf O Hf O O O O O O Hf O O O O O Hf O Hf O O Hf Hf O O Hf O O O O O O O O O Hf O O O O Hf O O Hf Hf Hf O O Hf O Hf Hf O O O O O Hf O P O O O O O O O O O O O O Mo O O O O Mo Mo Mo O O P Mo O O O O O Mo", "tags": "1000010001111101010001000001111010010001110111011001110010010001001010101112121211112221212222111111221111212121222121221211221211112222222211221111111111111111111111111111111", "positions_angstrom": [[5.26, 4.34, 10.365], [2.27, 1.735, 8.592], [4.449, 5.534, 6.394], [8.019, 7.15, 5.401], [8.524, 3.012, 6.626], [0.697, 4.547, 10.642], [5.318, 6.712, 5.653], [0.569, 9.319, 8.842], [6.514, 10.289, 7.892], [2.776, 0.72, 9.784], [4.981, 8.28, 14.043], [5.776, 8.645, 9.906], [9.571, 2.212, 12.69], [1.432, 0.265, 12.414], [6.81, 8.898, 8.709], [1.249, 9.167, 12.831], [5.598, 1.404, 6.029], [8.331, 9.041, 9.33], [6.651, 0.181, 6.294], [6.735, 7.722, 7.599], [9.37, 0.597, 8.045], [2.784, 0.892, 13.026], [8.494, 4.187, 7.739], [1.124, 5.967, 8.517], [9.398, 8.479, 7.092], [2.342, 7.92, 7.37], [1.857, 1.486, 7.004], [9.722, 4.014, 10.311], [4.028, 1.153, 10.696], [3.012, 5.566, 10.565], [5.916, 5.422, 13.657], [7.057, 4.287, 8.439], [4.663, 5.406, 12.669], [2.818, 5.676, 6.3], [5.484, 4.293, 8.784], [10.374, 5.074, 15.509], [4.62, 2.615, 6.526], [8.17, 0.663, 5.857], [8.886, 5.684, 7.322], [6.184, 8.601, 11.467], [9.534, 6.596, 12.698], [7.322, 7.432, 11.551], [1.88, 10.378, 6.772], [4.906, 8.219, 12.412], [9.54, 2.68, 11.168], [1.483, 5.847, 10.122], [4.791, 5.529, 7.989], [4.04, 4.622, 11.4], [6.686, 10.042, 11.958], [1.972, 9.331, 8.005], [1.638, 6.504, 7.05], [8.671, 5.221, 10.654], [1.116, 2.978, 15.556], [8.188, 6.132, 11.902], [9.27, 1.555, 6.722], [6.573, 7.714, 5.979], [0.945, 7.146, 10.99], [0.367, 1.914, 6.445], [4.869, 4.063, 5.794], [5.344, 1.594, 13.05], [4.868, 2.918, 8.128], [9.285, 6.987, 6.44], [3.149, 9.836, 8.997], [7.304, 5.2, 12.87], [9.59, 3.572, 8.767], [6.321, 9.27, 5.507], [3.984, 1.723, 12.249], [9.541, 9.507, 8.348], [1.527, 0.448, 10.811], [3.066, 2.214, 6.207], [3.432, 3.257, 11.996], [0.346, 6.641, 6.049], [5.502, 4.244, 21.113], [9.148, 4.176, 21.11], [9.151, 0.238, 19.555], [3.873, 0.655, 23.697], [8.997, 5.438, 19.518], [9.123, 9.747, 23.218], [5.377, 9.57, 21.133], [7.372, 7.342, 25.232], [10.843, 1.627, 19.655], [11.147, 3.203, 20.891], [10.772, 5.731, 21.522], [7.341, 1.629, 20.03], [10.873, 5.903, 23.708], [3.869, 4.529, 25.182], [9.126, 3.238, 24.805], [2.34, 8.178, 17.629], [5.624, 8.49, 24.802], [2.372, 5.804, 16.218], [2.124, 7.019, 23.416], [5.622, 1.774, 23.412], [5.624, 7.021, 23.414], [3.871, 9.779, 25.165], [6.449, 8.022, 20.482], [9.29, 9.559, 21.08], [3.836, 2.962, 15.502], [3.742, 8.521, 20.873], [10.846, 0.426, 21.53], [3.917, 5.574, 21.638], [10.872, 7.341, 25.231], [3.873, 5.902, 23.708], [3.877, 0.546, 21.575], [2.151, 4.68, 21.045], [5.561, 0.288, 19.605], [2.093, 2.617, 18.332], [7.372, 5.905, 23.705], [3.956, 1.645, 19.597], [10.877, 2.088, 25.225], [8.877, 7.752, 20.34], [9.123, 8.493, 24.803], [5.897, 5.514, 19.604], [9.128, 4.497, 23.225], [2.127, 1.773, 23.406], [2.119, 9.745, 23.218], [7.42, 0.154, 21.534], [7.375, 9.785, 25.174], [9.055, 2.716, 19.703], [5.628, 9.746, 23.219], [10.878, 4.531, 25.183], [2.193, 9.652, 21.094], [3.873, 2.085, 25.232], [7.444, 5.63, 21.568], [1.766, 5.689, 19.395], [5.619, 4.495, 23.226], [5.622, 3.238, 24.807], [6.547, 4.207, 17.309], [7.374, 4.532, 25.176], [10.644, 6.749, 19.516], [6.584, 5.952, 16.508], [5.723, 2.75, 16.289], [5.695, 2.78, 19.708], [9.122, 7.022, 23.414], [10.875, 0.654, 23.698], [7.373, 2.091, 25.228], [2.123, 8.489, 24.803], [7.373, 0.656, 23.7], [3.876, 7.339, 25.234], [10.872, 9.783, 25.173], [9.124, 1.773, 23.412], [10.262, 6.837, 17.336], [2.153, 0.496, 19.611], [2.126, 3.238, 24.804], [2.123, 4.494, 23.223], [10.319, 3.593, 15.114], [8.302, 9.921, 13.938], [6.93, 1.398, 15.379], [4.865, 6.827, 17.051], [4.375, 1.833, 17.556], [8.774, 10.101, 16.448], [10.165, 3.514, 13.569], [5.713, 9.635, 14.468], [1.888, 6.312, 13.289], [3.57, 3.238, 20.772], [8.066, 1.865, 13.065], [2.32, 0.586, 16.241], [10.602, 1.004, 12.954], [6.97, 0.408, 13.663], [3.565, 8.118, 14.81], [5.89, 6.91, 14.433], [9.092, 2.883, 15.675], [8.394, 6.487, 15.631], [3.193, 7.256, 16.484], [0.699, 7.394, 12.869], [7.322, 6.626, 19.812], [10.256, 1.528, 17.59], [11.17, 8.505, 20.47], [9.888, 6.575, 15.902], [8.702, 1.235, 16.8], [10.619, 7.467, 14.888], [7.397, 6.99, 18.06], [7.323, 1.616, 17.862], [5.956, 4.48, 14.949], [7.362, 3.084, 21.49], [2.612, 2.19, 16.621]]}, "run_times": ["melt and quench of 2 cells with the learned potential PET-MAD, 64 runs (175 atoms): 2,249 to 5,786 s each on 4 vCPUs (AMD EPYC, Intel Xeon).", "r²SCAN relaxation, 127 runs (175 atoms): 171 to 1,363 s each on 16 vCPUs (AMD EPYC, Intel Xeon).", "HSE06 single point, 3 runs (175 atoms): 626 to 751 s each on 16 vCPUs (AMD EPYC).", "r²SCAN relaxation (175 atoms): 1,046 s on 16 vCPUs (Intel Xeon)."]}